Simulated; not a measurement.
{"formula": "MgCoSi", "space_group": "Pnma", "property": "optical response and colour of a metal", "method": {"name": "r²SCAN", "program": "dft", "known_error": "In our tests on 21 metals, its reflectance near 633 nm missed the measured one by 4 percentage points in the median, but by 19 to 28 in copper, TiN and AuAl₂, and in an earlier test by 38 in VN."}, "notes": ["The spectrum is that of independent particles, without local fields or spin–orbit coupling. The free electrons' damping isn't calculated, but taken as 0.1 eV. The transitions between bands are smeared by 0.1 eV, and their lifetimes, which would smooth peaks and dips, are left out.", "A reflectance is a flat surface's at normal incidence, and the colour is that of its mirror reflection in daylight. They and ε are means over polarisations. The film is free-standing and has that mean ε, and the sunlight is AM1.5G. The sphere is far smaller than the wavelength, and a value for a range is a mean over photon energy.", "The lowest plasmon is taken as the first energy at which ε₁ rises through zero with an ε₂ under 2, or under 5 if that zero is sharp. The strongest peak of energy loss can lie far higher. Over 8 eV ε₁ often grazes zero, so the plasmon can be many eV wide, and another zero could have counted. Its energy hasn't been tested against measurement.", "The remaining notes are on the crystal's structure and ground state.", "r²SCAN puts the magnetic metals Cr, Fe and Co too low in energy beside many of their compounds, so one that has been made can seem unstable, most of all where that element is among its competing phases."], "caution": "The crystal's structure or ground state is in some doubt; see the notes after the results.", "structure": {"cell": {"a": 6.421, "b": 3.882, "c": 6.594}, "sites": [["Mg", "4c", 0.0042, 0.25, 0.1787], ["Co", "4c", 0.354, 0.25, 0.9476], ["Si", "4c", 0.2016, 0.25, 0.6222]], "relaxed_in": "r²SCAN", "starting_structure": "a calculated one from the Alexandria database"}, "values": {"unscreened_plasma_energy_of_free_electrons_eV": 3.54, "least_unscreened_plasma_energy_over_polarisations_eV": 3.01, "polarisation_of_plasmon_and_onset": "along b", "lowest_plasmon_eV": 18.02, "interband_onset_eV": null, "reflectance_percent": {"450 nm": 51, "550 nm": 50, "633 nm": 49, "650 nm": 49}, "permittivity_at_633_nm": {"ε1": 0.95, "ε2": 16}, "interband_ε2": {"0.5 eV": 51, "0.75 eV": 25, "1 eV": 30, "1.25 eV": 35, "1.5 eV": 26, "2 eV": 16, "3 eV": 12, "5 eV": 8.5}, "colour_CIELAB": {"L*": 76, "a*": -1, "b*": -1, "C*": 1}, "sunlight_absorbed_by_an_opaque_piece_percent": 45, "daylight_through_a_10_nm_film_percent": 27, "width_of_hyperbolic_range_eV": 0.0, "absorption_of_a_small_sphere_in_water_um2_per_um3": {"400 to 700 nm": 16, "700 to 1350 nm": 5.2}, "mean_interband_ε2_from_800_to_2500_nm": 32}, "ground_state": {"method": "r²SCAN", "program": "dft", "energy_above_hull_meV_per_atom": 11, "magnetic_order": "none"}, "notes_on_the_results": {"notes": ["The free electrons' plasma energy is 3.54 eV (3.0 along a, 4.4 along b and 3.0 along c). The plasmon is given for light polarised along b, where the crystal conducts best. That polarisation's ε₁ first rises through zero at 0.82 eV, but with an ε₂ of 29 that is too damped to count as a plasmon. The lowest zero that is sharp, or has little loss, is the plasmon at 18.02 eV.", "Up to 8 eV, the mean ε₂ of the transitions between bands has a local peak of 36 at 1.2 eV. For light polarised along b, the ε₂ of the transitions between bands is already over 1 at 0.3 eV, the lowest energy that is looked at, so no onset is given. A clear window, in which it stays under 1 just above the plasmon, is looked for only where the plasmon lies under 5 eV.", "At 633 nm, by axis, ε is 5.2 + 10i along a, 0.75 + 20i along b and −3.1 + 19i along c. Depending on the polarisation, it reflects 37% along a, 53% along b and 56% along c, a contrast of 19 points.", "The absorption of a small sphere of it in water has no strong, clear peak between 0.5 and 5 eV, but rises to 62 μm² per μm³ by 5 eV. The sphere's plasmon needs ε₁ near −3.5 and a small ε₂.", "From 1.75 eV to 4.53 eV, ε₁ is negative for one polarisation and positive for another, and that is the widest of several such stretches. But to count as hyperbolic it has to be larger in size than ε₂ in both, and no such range is 0.05 eV wide. Within that stretch it comes nearest at 2.88 eV, where ε is 5.7 + 15i along a, −3.1 + 11i along b and −4.1 + 12i along c.", "The remaining notes are on the crystal's structure and ground state.", "Another structure of this formula, one built by analogy with a form of MgCoGe, in space group P4/nmm, lies 10 meV per atom below the crystal."]}, "run_times": {"this_property": ["r²SCAN single point with independent-particle optics (12 atoms, 350 k-points, 175-point k-mesh for the optics, 136 bands, k·p interpolation between the k-points): 1.7 min on 4 vCPUs (AMD EPYC)."]}}